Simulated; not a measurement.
{"formula": "Sr3AsN", "space_group": "Pnma", "property": "relaxed structure and formation energy", "method": {"name": "r²SCAN+rVV10", "program": "our DFT code", "known_error": "On compounds with a large volume per atom in our tests, it missed measured formation enthalpies by 0.06 eV per atom and volumes by 1.7% on average. Its competing phases and elements may have used any of our builds. Put on one zero, their energies agreed within 0.13 meV per atom in nine of ten, but about one magnetic run in fifty ended in another state."}, "notes": ["A learned potential took the relaxation's first steps, and DFT finished it. No distortion of lower symmetry was looked for, except any that an order of spins or orbitals brings, so the crystal may be unstable against one.", "The hull is built from a list of measured and predicted phases of these elements, in the same method. Most of those were relaxed by a learned potential and then loosely by DFT, which in a few left the potential's cell as it was.", "A label such as Sr1 counts that element's sites, in the structure's order.", "The formation energy is relative to fcc Sr (ferromagnetic in r²SCAN+rVV10, unlike the real metal; the moments lower that metal by about 8 meV per Sr atom), grey As and N₂ molecules.", "The gap in r²SCAN+rVV10 is typically 20 to 30% too narrow, by our tests."], "values": {"formation_energy_eV_per_atom": -1.138, "energy_above_hull_meV_per_atom": 0, "cohesive_energy_eV_per_atom": 3.88, "band_gap_eV": 1.1, "gap_is_direct": true, "least_direct_gap_eV": 1.1, "density_g_per_cm3": 4.49, "volume_Å3_per_atom": 26.02, "magnetic_order": "none", "dimensions_of_bonding": 3, "is_polar": false, "nearest_neighbours_Å": {"Sr–N": 2.58, "Sr–As": 3.17}, "neighbours": {"Sr1": "2 N at 2.58 Å (159° apart), 4 As (2 at 3.18 to 3.27 and 2 at 3.98 to 4.01 Å) and 8 Sr at 3.62 to 3.68 Å [SrN₂As₄ octahedron, uneven bonds, angles 77 to 106°]", "Sr2": "2 N at 2.59 Å (156° apart) and 3 As (1 at 3.17 and 2 at 3.50 Å) [SrN₂As₃ square pyramid]", "As": "10 Sr (8 at 3.17 to 3.50 and 2 at 3.98 to 4.01 Å)", "N": "6 Sr (2 at 2.58 and 4 at 2.59 Å)"}, "lowest_mixture_of_other_formulas": [{"formula": "Sr3As2", "space_group": "Pnma", "share_of_atoms": 0.5, "formation_energy_eV_per_atom": -1.357, "structure_is_by_analogy": true}, {"formula": "Sr2N", "space_group": "R-3m", "share_of_atoms": 0.3, "formation_energy_eV_per_atom": -0.724, "structure_is_from": "the Materials Project"}, {"formula": "SrN", "space_group": "C2/m", "share_of_atoms": 0.2, "formation_energy_eV_per_atom": -0.737, "structure_is_from": "the Materials Project"}], "energy_above_that_mixture_meV_per_atom": -95}, "structure": {"cell": {"a": 7.204, "b": 10.139, "c": 7.126}, "sites": [["Sr", "4c", 0.0159, 0.25, 0.0636], ["Sr", "8d", 0.21, 0.0336, 0.7096], ["As", "4c", 0.4642, 0.25, 0.9929], ["N", "4a", 0, 0, 0]], "relaxed_in": "r²SCAN+rVV10", "before_relaxation": {"source": "a calculated one from the Open Quantum Materials Database", "space_group": "Pnma", "cell": {"a": 7.255, "b": 10.21, "c": 7.168}, "sites": [["Sr", "4c", 0.0162, 0.25, 0.0638], ["Sr", "8d", 0.2075, 0.0337, 0.7071], ["As", "4c", 0.462, 0.25, 0.993], ["N", "4a", 0, 0, 0]]}}, "notes_on_the_results": {"notes": ["Through its 4 As and 2 N, Sr1 shares faces with 4 Sr, edges with 8 Sr, and corners with 18 Sr (Sr–N/As–Sr 107 to 180°). Through its 3 As and 2 N, Sr2 shares faces with 2 Sr, edges with 8 Sr, and corners with 15 Sr (Sr–N/As–Sr 107 to 180°).", "An estimate puts this formula's other structure higher. It rests on a stored DFT result in VASP's r²SCAN+rVV10, shifted by a fit to the scale of our DFT code's r²SCAN+rVV10. Only the shift depends on a structure that a learned potential relaxed. The nearest is in space group Pm-3m, and is estimated to lie about 30 meV per atom higher.", "The relaxed crystal is itself among the listed phases, one built by analogy with a form of Ca₃AsN.", "No moments survive from a start with parallel spins.", "The band gap is direct, at Γ."]}, "run_times": {"relaxation_and_ground_state": ["The learned potential PET-MAD, first guess at the structure, which DFT may not use (20 atoms): 14 s on 4 vCPUs (AMD EPYC).", "Our DFT code, r²SCAN+rVV10 single point (20 atoms, 24 k-points, spin-polarised): 31 s on 4 vCPUs (AMD EPYC).", "Our DFT code, r²SCAN+rVV10 single point (20 atoms, 90 k-points): 11 s on 16 vCPUs (AMD EPYC).", "Our DFT code, r²SCAN+rVV10 relaxation (20 atoms, 24 k-points, 5 steps): 11 s on 16 vCPUs (AMD EPYC).", "Our DFT code, r²SCAN+rVV10 single point with band energies (20 atoms, 24 k-points, bands at 42 k-points): 12 s on 16 vCPUs (AMD EPYC).", "Our DFT code, r²SCAN+rVV10 single point with band energies (20 atoms, 24 k-points, bands at 4 k-points): 17 s on 4 vCPUs (AMD EPYC).", "Together these used 13 vCPU-minutes."]}}